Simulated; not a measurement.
{"formula": "TiV2Pd9", "space_group": "P4/mmm", "property": "orbital make-up of the electronic states", "method": {"name": "r²SCAN, with Löwdin's projections of the states", "program": "our DFT code", "known_error": "In our tests on 61 crystals, our DFT code and VASP agreed within 0.05 eV on a centre and 1 point on a share nine times in ten, but another choice of orbitals often changes a share by 10 to 60% of itself, and typically moves a centre by 0.1 eV, or by 0.3 for an early metal's d and 0.7 for a metal's p."}, "notes": ["Our DFT code projects the states on free atoms' orbitals, made orthogonal by Löwdin's method, and our own script averages over energy, so counts and shares are approximate.", "A shell's centre is the mean energy of the middle 80% of its filled states, over all its element's atoms, and its marks are the means around their 10% and 90% points. Its count includes its share of the bonds, so a formally empty shell has one too.", "Energies are from the Fermi level, and states are counted down to −12 eV, or −17 for Ti 3d and V 3d. A shell may have gaps between its marks, so its centre is a mean and needn't be a level. Weight in a distant band can pull a mark far out, and the centre too.", "Densities of states are of both spins, and are converged to about 5%, except beside narrow peaks and in dips. Those at the Fermi level are averaged over about 0.1 eV, so beside a steep edge they take in its tail.", "The rest of the states lies in shells that aren't named, such as most elements' outer s, or in no orbital, as between the atoms. Most metals' empty p shells aren't projected on, so their neighbours' counts and shares take in part of that weight.", "The remaining notes are on the crystal's structure and ground state.", "r²SCAN can give a metal moments that are too large, or that the real one lacks, and can choose the wrong order."], "structure": {"cell": {"a": 3.888, "c": 11.643}, "sites": [["Ti", "1a", 0, 0, 0], ["V", "2g", 0, 0, 0.3368], ["Pd", "1c", 0.5, 0.5, 0], ["Pd", "2e", 0, 0.5, 0.5], ["Pd", "2h", 0.5, 0.5, 0.3323], ["Pd", "4i", 0, 0.5, 0.1658]], "relaxed_in": "r²SCAN", "starting_structure": "a calculated one from the Alexandria database"}, "values": {"filled_shells": {"Ti 3d": {"electrons_per_atom": 2.6, "centre_eV": -2.7, "lower_mark_eV": -5.1, "upper_mark_eV": -0.6}, "V 3d": {"electrons_per_atom": 3.6, "centre_eV": -2.03, "lower_mark_eV": -4.8, "upper_mark_eV": -0.2}, "Pd 4d": {"electrons_per_atom": 9.3, "centre_eV": -3.19, "lower_mark_eV": -5.0, "upper_mark_eV": -1.1}}, "states_at_the_fermi_level_per_eV_per_atom": 0.55, "mean_states_per_eV_per_atom_in_ranges_from_the_fermi_level": {"−1.5 to 0 eV": 0.98, "−0.3 to 0 eV": 0.8, "0 to 0.3 eV": 0.43, "0 to 1.5 eV": 0.93}, "shares_at_the_fermi_level_percent": {"V 3d": 49, "Pd 4d": 33, "Ti 3d": 7, "the rest": 11}, "states_at_the_fermi_level_per_eV_per_atom_of_its_element": {"Ti 3d": 0.45, "V 3d": 1.6, "Pd 4d": 0.24}}, "ground_state": {"method": "r²SCAN", "program": "our DFT code", "energy_above_hull_meV_per_atom": 2, "magnetic_order": "antiferromagnetic"}, "notes_on_the_results": {"notes": ["Within 1.5 eV of the Fermi level the density of states, per eV and atom and averaged over about 0.1 eV, is highest (1.64) at +1.25 eV. Within 1.5 eV of the Fermi level it is lowest (0.38) at +0.20 eV."]}, "run_times": {"this_property": ["Our DFT code, r²SCAN single point with density of states (24 atoms, 147 k-points, 864-point k-mesh for the density of states, spin-polarised): 4.8 min on 16 vCPUs (Intel Xeon)."]}}